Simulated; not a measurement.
{"film": "amorphous In–Ga–Zn oxide (In:Ga:Zn = 3:1:1)", "defect": "one N in place of an O", "series": "N atoms in place of O in amorphous In–Ga–Zn oxide (In:Ga:Zn = 3:1:1), from site to site", "method": "Plane-wave PAW DFT in our DFT code, at the one k-point (¼, ¼, ¼) and at the film's own fixed lattice. r²SCAN found the structures, with the middle of a smooth cutoff at 330 eV in the searches and then at 540 eV. HSE06, DD-PBE0 and HISS are single points at those structures, at 510 eV. DD-PBE0 has 1/ε∞ = 0.26 of exact exchange, by the film's calculated ε∞, and HISS is a double range-separated hybrid. An even number of electrons was relaxed without spin, and then tested for a lower magnetic state in r²SCAN, but not in the hybrids. \"HSE06, relaxed\" is no single point, but has each structure converged again in HSE06. At each charge DFT relaxed starting structures about the site. Where a first round of those gave a form of the wanted sort, with an even number of electrons, a learned potential proposed more. The lowest form of that sort was taken, which needn't be the lowest in the cell. Where hops were searched, it then settled, step by step, into any lower minimum that it reaches with its charge kept, either over less than 0.2 eV or, if that minimum is no hop away, by a way no higher than its lowest hop. The film wasn't annealed about it. At −1 it's the ion N³⁻ at the chosen O's site, or within 2.5 Å of it. At 0 that N has one hole, and at +1 it's bonded to a neighbouring O, wherever the two then lie. A lone N with two holes, or one that is bonded to several O, wasn't searched. A single hole counts as trapped if two atoms have at least 0.45 of its spin in r²SCAN, by Hirshfeld's moments. r²SCAN tends to spread a hole, and to distort the film too little about it. It may find none where a hybrid would, and the hybrids' single points may bind one too weakly. That, or a missed form, would make the correlation energy U too low. A formation energy has the Fermi level at the same method's conduction edge, counts N from ½N₂ and O from ½O₂ at rest, and has Kumagai and Oba's correction for a charge's images. A level (q/q′) is the Fermi level at which those charges' lowest forms tie. Unless they say otherwise, levels are counted from the same method's conduction edge in the perfect cell, with its atoms at rest, so a positive one is in the band. The valence edge is that cell's highest filled level, and a level under it means that the holes would rather be in the band. Two charges' forms may lie at different places, and what is calculated from both then includes the energy of that move. The edges are from a 2×2×2 mesh through Γ. Electrons that spread over more than a quarter of the atoms are the band's, and give no value. Atoms' charges and spins, lengths and harmonic wavenumbers are r²SCAN's, the last with all but the defect's own atoms held. A free energy adds the ideal gases, those atoms' modes and an O₂'s spin states, less the chosen O's three modes for each O of the film that those atoms include or replace, and no other change in the film's vibrations or edges. To see whether the glass itself had relaxed, each of r²SCAN's forms was undone and relaxed, which can miss a gain. A form one hop away wasn't, and may include one. It's the end of a hop that was recorded, and others may end lower. In, Ga and Zn count as bonded to O, F or N within 2.65, 2.35 and 2.5 Å, and to Cl within 0.35 more. Two anions are bonded within 2.1 Å, or 2.3 with Cl. A metal's count of O leaves out an added O₂. Its bond to O is broken or made if it passes that length by 0.15 Å on both sides. Coordinates are in Å from the middle of the defect's anions, or from the O that has most of a lone hole, as are a form's distances to the chosen site and to other forms. The film's change leaves out any atom that is added or taken out, with its bonds.", "film's_making": "The film is modelled by 8 cubic, periodic and stoichiometric cells of 168 atoms, with no surface and no hydrogen of their own. A learned potential cooled each from a melt, at 10 K/ps from 1,900 to 700 K, at no pressure. r²SCAN relaxed the cells to zero pressure, though a cube keeps a shear stress of about 1 GPa, and aged them: it put a vacancy (neutral, and +2) or a proton at each O, or a hydride beside each metal atom, relaxed, undid that and relaxed again, and kept any form that was over 0.04 eV lower with no O–O or metal–metal bond. A wider search can still find lower ones. A sputtered or ALD film isn't made so, and its structure may differ.", "known_errors": "At 30 sites of ten such defects in three compositions, r²SCAN's search was repeated with up to twice the starts and other random shakes. Of their 55 forms, 51 kept their energy within 0.05 eV. The other four differed by 0.3 to 0.5 eV (20 to 35% of r²SCAN's mean gap), two each way, so a search can miss a lower form. In cells four times as large, relaxed again in r²SCAN at the lower cutoff and with no new search, 55 formation energies moved by 0.13 eV, and 39 levels by 0.12 (root mean squares; both about 9% of that gap). Those of charged added O, of two holes and of two trapped electrons moved by up to 0.5. At the same structures, 16 r²SCAN levels differed in VASP by 0.04 eV, and 47 formation energies by 0.08 (root mean squares; 3 and 6% of that gap). From each method's conduction edge, 27 two-electron levels of added O, and of N, F or Cl in an O's place, lay on average 0.60 eV higher in r²SCAN than in the RPA with G₀W₀'s edge, and 0.42 higher in HSE06 (20 and 14% of G₀W₀'s gap). DD-PBE0's and HISS's differed from the RPA's by 2 and 4% of it (root mean squares).", "lab_check": "No energy or level of this defect in an amorphous film was compared with a measurement, so those and their trends with composition are unchecked. In crystals, the enthalpies of making Zn₃N₂, GaN and InN from their metals' oxides and N₂, with O₂ given off, were compared with measured ones, at 298 K and with r²SCAN's harmonic modes. HSE06's were 8% too low (0.39 eV for each N; a root mean square), which misses our bar of 0.2 eV, DD-PBE0's 8%, r²SCAN's 6% and HISS's 3%. HSE06's changes between metals were off by 22% of the measured changes, within our bar of 50%. In crystalline ZnO, the (0/−1) level's depth under the conduction edge was compared with a measured optical threshold. HSE06's was 45% too shallow (0.95 eV), which misses our bar of 0.3 eV, r²SCAN's 72%, DD-PBE0's 30% and HISS's 27%, though a threshold can overstate a level's depth. There HSE06 puts most of the neutral form's hole on N, as is observed. The level's change between oxides is unchecked. HSE06's gap of amorphous InGaZnO₄ is 21% under measured ones, and DD-PBE0's and HISS's are 8 to 9% over.", "cell": {"atoms": "In42 Ga14 Zn14 O98", "side_Å": 12.91, "film's_density_g/cm³": 6.27}, "site": "cell 2, site 106 (In3), an O that was chosen at random, apart from its cell's others", "that_O_in_the_perfect_film": {"its_metals_(and_how_many_O_each_has)": "In at 2.03 Å (6 O), In at 2.06 Å (6 O), In at 2.09 Å (6 O)", "Bader_charge_e": -1.3, "electron's_potential_energy_over_the_mean_at_O_eV": 0.72, "atoms_within_3.5_Å_of_it_xyz": "O 0.00 0.00 0.00; In 0.91 -0.88 1.58; In -1.63 -0.88 -0.90; In 0.01 1.89 -0.88; O -1.91 1.04 -1.77; O -0.23 -1.48 -2.41; O 2.84 -0.48 0.74; O 1.39 1.39 -2.32; O -0.93 -0.95 2.75; O 1.31 1.18 2.52; O -3.04 0.26 0.31; O -0.72 2.89 0.80; O 1.36 -2.79 0.56; In 2.91 0.61 -1.10; O 2.19 2.39 0.12; O -1.92 -2.89 -0.04"}, "cell's_gap_eV": {"r²SCAN": 1.07, "HSE06": 2.12, "DD-PBE0": 2.9, "HISS": 3.01, "HSE06, relaxed": 2.19}, "calculated_static_permittivity_in_the_correction": 13.9, "charges": [{"charge": "+1", "starting_structures": "33", "it_is": "N bonded to an O", "bonds": ["O–N at 1.468 Å"], "its_anions": [{"atom": "O", "its_metals_(and_how_many_O_each_has)": "In at 2.19 Å (6 O)", "Bader_charge_e": -0.88}, {"atom": "N", "its_metals_(and_how_many_O_each_has)": "In at 2.12 Å (5 O), In at 2.13 Å (5 O), In at 2.18 Å (5 O)", "Bader_charge_e": -0.87}], "from_the_chosen_site_Å": 1.5, "film's_change": {"furthest_move": "O by 1.78 Å", "move_over_0.5_Å": "3 O, 1 Ga and 1 Zn", "bonds_broken": "3 In–O, 1 Ga–O and 1 Zn–O", "bonds_made": "1 In–O, 1 Ga–O and 1 Zn–O"}, "atoms_within_3.5_Å_xyz": "O -0.53 0.25 0.45; N 0.53 -0.25 -0.45; In -0.65 -1.36 -1.83; In 1.96 -1.31 0.70; In 1.01 1.45 -1.71; O 0.18 -1.59 2.04; In -1.35 2.25 0.81; O 0.49 2.74 -0.16; O -0.94 0.62 -2.59; Ga -2.73 -0.72 0.80; O -2.62 -0.82 -1.04; O 2.41 0.80 1.64; O -2.32 0.74 1.98; Ga 1.55 2.37 1.37; Zn -0.63 -2.97 0.90; In -0.64 0.05 3.13; O 0.18 2.23 2.66", "its_own_atoms'_wavenumbers_cm⁻¹": [846, 678, 552, 430, 322, 292], "highest_filled_Kohn–Sham_level,_where_it's_over_the_valence_edge_and_lies_at_the_defect,_from_the_conduction_edge_eV": {"r²SCAN": -0.42, "HSE06": -1.33, "DD-PBE0": -2.1, "HISS": -2.17, "HSE06, relaxed": -1.3}, "formation_energy_eV": {"r²SCAN": 4.86, "HSE06": 4.84, "DD-PBE0": 5.21, "HISS": 5.5, "HSE06, relaxed": 4.9}, "of_which_the_images'_correction_in_r²SCAN_eV": 0.07, "to_add_for_a_free_energy_eV": {"against": "1 bar of N₂ and 0.2 bar of O₂", "100 °C": -0.04}}, {"charge": "0", "starting_structures": "7, of which 1 shared their charge with a band, or had no bond to hold it", "its_anions": [{"atom": "N", "its_metals_(and_how_many_O_each_has)": "In at 2.07 Å (5 O), In at 2.10 Å (5 O), In at 2.14 Å (5 O)", "Bader_charge_e": -1.11, "spin": 0.82}], "atoms_with_at_least_0.1_of_the_hole's_spin": [{"atom": "N", "its_metals_(and_how_many_O_each_has)": "In at 2.07 Å (5 O), In at 2.10 Å (5 O), In at 2.14 Å (5 O)", "Bader_charge_e": -1.11, "spin": 0.82, "is_the_defect's_own_atom": true}], "from_the_chosen_site_Å": 0.11, "film's_change": {"furthest_move": "O by 0.15 Å"}, "atoms_within_3.5_Å_xyz": "N 0.00 0.00 0.00; In 1.03 -0.91 1.54; In -1.62 -0.89 -0.99; In 0.09 1.90 -0.97; O -1.88 1.03 -1.87; O -0.13 -1.46 -2.46; O -2.94 0.41 0.30; O -0.84 -0.95 2.72; O -0.64 2.89 0.74; O 2.95 -0.48 0.66; O 1.41 1.19 2.45; O 1.49 1.36 -2.37; O 1.49 -2.80 0.49; In 3.04 0.63 -1.17; O 2.30 2.40 0.04; O -1.86 -2.90 -0.10; Zn -1.63 -2.47 1.77", "formation_energy_eV": {"r²SCAN": 4.74, "HSE06": 4.76, "DD-PBE0": 4.76, "HISS": 4.85, "HSE06, relaxed": 4.75}}, {"charge": "−1", "starting_structures": "24", "it_is": "a nitride ion", "its_anions": [{"atom": "N", "its_metals_(and_how_many_O_each_has)": "In at 2.09 Å (5 O), In at 2.10 Å (5 O), In at 2.12 Å (4 O), In at 2.21 Å (4 O)", "Bader_charge_e": -1.53}], "from_the_chosen_site_Å": 0.7, "film's_change": {"furthest_move": "In by 1.30 Å", "move_over_0.5_Å": "1 In and 1 O", "bonds_broken": "1 In–O", "bonds_made": "1 In–O"}, "atoms_within_3.5_Å_xyz": "N 0.00 0.00 0.00; In 1.25 -1.13 1.22; In -1.13 -1.25 -1.26; In 0.73 1.65 -1.11; In -1.69 1.23 0.69; O -1.63 0.60 -2.17; O -0.22 2.76 0.51; O -2.87 -0.36 -0.18; O -0.54 -1.40 2.49; O 1.73 0.98 2.22; O 0.29 -1.80 -2.75; O 3.22 -0.77 0.38; Ga 0.78 2.55 2.09; O 1.92 0.98 -2.63; O 2.74 2.10 -0.27", "its_own_atoms'_wavenumbers_cm⁻¹": [672, 603, 453], "highest_filled_Kohn–Sham_level,_where_it's_over_the_valence_edge_and_lies_at_the_defect,_from_the_conduction_edge_eV": {"r²SCAN": -0.77, "HSE06": -1.65, "DD-PBE0": -2.42, "HISS": -2.46, "HSE06, relaxed": -1.73}, "formation_energy_eV": {"r²SCAN": 4.79, "HSE06": 4.5, "DD-PBE0": 4.18, "HISS": 4.3, "HSE06, relaxed": 4.45}, "of_which_the_images'_correction_in_r²SCAN_eV": 0.07, "to_add_for_a_free_energy_eV": {"against": "1 bar of N₂ and 0.2 bar of O₂", "100 °C": -0.04}}], "between_the_charges'_forms_in_r²SCAN_Å": {"+1 and 0": 1.4, "+1 and −1": 0.8, "0 and −1": 0.6}, "levels_from_the_conduction_edge_eV": {"(+1/−1)": {"r²SCAN": -0.03, "HSE06": -0.17, "DD-PBE0": -0.51, "HISS": -0.6, "HSE06, relaxed": -0.22}, "(+1/0)": {"r²SCAN": -0.12, "HSE06": -0.09, "DD-PBE0": -0.44, "HISS": -0.65, "HSE06, relaxed": -0.15}, "(0/−1)": {"r²SCAN": 0.05, "HSE06": -0.26, "DD-PBE0": -0.59, "HISS": -0.55, "HSE06, relaxed": -0.29}}, "those_levels_over_the_valence_edge_eV": {"(+1/−1)": {"r²SCAN": 1.03, "HSE06": 1.95, "DD-PBE0": 2.39, "HISS": 2.41, "HSE06, relaxed": 1.97}, "(+1/0)": {"r²SCAN": 0.94, "HSE06": 2.03, "DD-PBE0": 2.46, "HISS": 2.36, "HSE06, relaxed": 2.05}, "(0/−1)": {"r²SCAN": 1.12, "HSE06": 1.86, "DD-PBE0": 2.32, "HISS": 2.46, "HSE06, relaxed": 1.9}}, "correlation_energy_U,_the_second_electron's_level_less_the_first's_eV": {"r²SCAN": 0.18, "HSE06": -0.18, "DD-PBE0": -0.14, "HISS": 0.1, "HSE06, relaxed": -0.15}, "stablest_of_these_charges_at_the_conduction_edge,_before_any_hop": {"r²SCAN": "0", "HSE06": "−1", "DD-PBE0": "−1", "HISS": "−1", "HSE06, relaxed": "−1"}, "those_methods_agree_on_it": false, "formation_energy_of_this_site's_bare_vacancy,_before_any_settling_elsewhere,_by_charge_eV": {"+2": {"r²SCAN": 2.7, "HSE06": 2.73, "DD-PBE0": 3.43, "HISS": 3.74, "HSE06, relaxed": 2.79}, "0": {"r²SCAN": 3.21, "HSE06": 2.95, "DD-PBE0": 2.99, "HISS": 3.37, "HSE06, relaxed": 2.94}}, "energy_of_filling_it_from_½N₂,_with_electrons_at_the_conduction_edge_eV": {"from charge 0 to −1": {"r²SCAN": 1.58, "HSE06": 1.55, "DD-PBE0": 1.19, "HISS": 0.92, "HSE06, relaxed": 1.51}, "from charge +2 to −1": {"r²SCAN": 2.1, "HSE06": 1.77, "DD-PBE0": 0.75, "HISS": 0.56, "HSE06, relaxed": 1.67}}, "note_on_the_runs": "A run of rough relaxations has up to four, with the time of all and the steps of the longest.", "run_times": ["rough r²SCAN relaxations of a search, in our DFT code, 39 runs (168 atoms): 87 to 1,517 s each on 4 vCPUs (AMD EPYC, Intel Xeon).", "relaxations with a learned potential, and not DFT, 2 runs (168 atoms): 7 to 8 s each on one shared H100.", "r²SCAN relaxation and single point, in our DFT code, 3 runs (168 atoms): 240 to 585 s each on 8 vCPUs (AMD EPYC, Intel Xeon).", "single points in HSE06, DD-PBE0, HISS, with the search for lower states, in our DFT code, 3 runs (168 atoms): 43 to 84 s each on one H100.", "HSE06 relaxation and single point, in our DFT code, 3 runs (168 atoms): 23 to 59 s each on one H100.", "r²SCAN force constants by finite differences, in our DFT code, 3 runs (168 atoms): 247 to 620 s each on 8 vCPUs (AMD EPYC, Intel Xeon).", "the molecule N₂ in each method, with its modes, in our DFT code (2 atoms): 130 s on 8 vCPUs (AMD EPYC).", "the molecule O₂ in each method, in our DFT code (2 atoms): 46 s on one H200.", "r²SCAN relaxation and single point, in our DFT code (168 atoms): 20 s on one H200.", "single points in HSE06, DD-PBE0, HISS, with the search for lower states, in our DFT code (168 atoms): 60 s on one H200.", "HSE06 relaxation and single point, in our DFT code (168 atoms): 28 s on one H200.", "single points in r²SCAN, HSE06, DD-PBE0, HISS, with the search for lower states, in our DFT code (168 atoms): 138 s on one H200.", "single points in HSE06, with the search for lower states, in our DFT code (168 atoms): 41 s on one H200."]}